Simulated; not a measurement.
{"formula": "CdSnAsP", "space_group": "I2_12_12_1", "property": "point defect", "of": {"defect": "Li on Cd's site"}, "method": {"name": "r²SCAN+rVV10 supercell at one k-point, searched from several starting structures in PBEsol, corrected for its size, and set against HSE06's band edges", "program": "VASP 6.6.1, with our DFT code for the band edges and the permittivity, and pydefect 0.10.1 for the correction", "known_error": "Twenty-four acceptors' levels were 0.26 eV from measured ones on average, and mostly too deep; formation energies were 0.5 eV off for Schottky and Frenkel pairs, nearly all in halides, and a like calculation of neutral oxygen vacancies was 0.8 eV off."}, "notes": ["Charges from +1 to −1 were calculated, in a supercell of 48 atoms whose images lie 11.2 Å apart. There, at one mean-value k-point, away from Γ, VASP relaxed eight defect structures with PBEsol, and then, with r²SCAN+rVV10, the best at each charge that the defect held. A relaxation stops, often at its first step in the second functional, once it is predicted to gain under 4 meV more in the first or 8 meV in the second, and that gain is counted. One that runs out of steps may have up to 50 meV left. The size correction (after Kumagai and Oba) uses a static permittivity of 13.5 to 14.3 by axis, from our DFT code's perturbation theory with r²SCAN. That functional gives this crystal a direct gap of only 0.42 eV, so the permittivity is a rough one, from a coarse k-mesh that avoids the points of high symmetry.", "Only the nearest neighbours are listed, so longer bonds may be left out."], "caution": "Some of these results are doubtful; see the notes after them.", "structure": {"cell": {"a": 5.967, "b": 6.04, "c": 11.78}, "sites": [["Cd", "4c", 0, 0.25, 0.1157], ["Sn", "4c", 0, 0.25, 0.6237], ["As", "4a", 0.2479, 0, 0.25], ["P", "4b", 0.25, 0.5122, 0]], "relaxed_in": "r²SCAN+rVV10", "starting_structure": "a calculated one, made by putting other elements into a structure from the Materials Project or the Crystallography Open Database and relaxing it with the learned potential PET-OMat"}, "values": {"host_band_gap_eV": 0.75, "stable_charges": [0, -1], "transition_levels": [{"charges": "0/-1", "above_valence_band_eV": 0.03, "below_conduction_band_eV": 0.72, "kind": "shallow acceptor"}], "formation_energy_with_fermi_level_at_valence_band_top_eV": {"0": 0.94, "-1": 0.96}, "formation_energy_with_fermi_level_in_mid_gap_eV": 0.59, "growth_for_these_energies": {"favours_the_defect": "most", "chemical_potentials_from_elements_at_0_K_eV": {"Li": -1.18, "Cd": -0.39}, "in_equilibrium_with": ["solid Sn₄As₃ from the Materials Project", "solid LiP₂ (structure by analogy)", "solid LiCdAs from the Materials Project"]}}, "ground_state": {"method": "r²SCAN+rVV10", "program": "our DFT code", "energy_above_hull_meV_per_atom": 4, "magnetic_order": "none"}, "notes_on_the_results": {"notes": ["Aligned by the mean electrostatic potential, HSE06's valence-band top lies 0.19 eV below r²SCAN+rVV10's, and its conduction-band bottom 0.17 eV above r²SCAN+rVV10's, whose gap is 0.39 eV with the supercell's settings. These values leave out spin–orbit coupling, which narrows the ground state's gap by 0.04 eV. Unless it is said below, a deep level stays put while those edges move, so its depth changes by that edge's shift.", "The level (0/−1) is shallow: no deeper state of its hole was found by a search that began in PBEsol, and a hydrogen-like model with a calculated band mass of 0.38 free-electron masses binds it by roughly 0.027 eV.", "At a charge of −1, it has 2 P at 2.46 Å and 2 As at 2.52 Å, where Cd had 2 P at 2.57 Å and 2 As at 2.64 Å.", "These energies put the crystal 4 meV per atom above its competing phases of other formulas, which is within the functional's error, so it is taken as level with them, which narrows the chemical potentials' range or fixes them.", "These numbers aren't settled, and are only for information. With the Fermi level at the valence-band top, the formation energy came out at 3.13 eV at a charge of +1.", "Another form of this crystal is 2 meV per atom lower, so this one may be unstable to a distortion that this supercell can't hold.", "The remaining notes are on the crystal's structure and ground state.", "In r²SCAN+rVV10, a gap as narrow as this crystal's is often half the real one, or less."]}, "run_times": {"this_property": ["Our DFT code, r²SCAN single point, 2 runs (8 atoms): 11 s (48 k-points) and 15 s (200 k-points) on 4 vCPUs (AMD EPYC).", "Our DFT code, r²SCAN single point with band energies (8 atoms, 135 k-points, bands at 115 k-points): 12 s on 16 vCPUs (AMD EPYC).", "Our DFT code, r²SCAN single point with band energies, 2 runs (8 atoms, bands at 4 k-points): 9 s (5×5×5 k-mesh) and 16 s (135 k-points) on 4 vCPUs (AMD EPYC).", "Our DFT code, HSE06 single point (8 atoms, 75 k-points): 52 s on 16 vCPUs (AMD EPYC).", "Our DFT code, r²SCAN DFPT permittivity and Born charges with their ground state (8 atoms, 48 k-points): 4.8 min on 4 vCPUs (AMD EPYC).", "Our DFT code, r²SCAN DFPT Γ-point phonons with their ground state (8 atoms, 48 k-points): 12 min on 16 vCPUs (AMD EPYC).", "pydefect, finite-size charge corrections, 7 runs: 2 s each on 4 vCPUs (AMD EPYC), summing to 14 s.", "Its runs, timed or not, include those on the perfect crystal, and any on an element, but not those behind its hull of competing phases."]}}